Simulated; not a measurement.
{"formula": "SrWON2", "space_group": "P1", "property": "spin–orbit splittings at the band edges", "method": {"name": "r²SCAN with spin–orbit coupling", "program": "dft", "known_error": "In our tests on 11 semiconductors with no atom heavier than tellurium, r²SCAN's split-off energies were typically 5% under the measured ones (in Carrier and Wei, arXiv:cond-mat/0403409), while its gaps are usually too narrow, and its spin splittings have had only one test against measurement (Sakano et al., arXiv:1205.3005)."}, "notes": ["The bands, and so the gap, were made self-consistent with spin–orbit coupling, with no atom moved.", "Coordinates of k are in the reciprocal axes of the conventional cell."], "structure": {"cell": {"a": 5.613, "b": 5.664, "c": 9.802, "alpha": 74.53, "beta": 73.71, "gamma": 60.72}, "sites": [["Sr", "1a", 0, 0, 0], ["Sr", "1a", 0.2345, 0.2729, 0.2445], ["Sr", "1a", 0.4874, 0.5349, 0.4836], ["Sr", "1a", 0.7432, 0.7678, 0.7451], ["W", "1a", 0.1028, 0.1576, 0.6115], ["W", "1a", 0.386, 0.3946, 0.8575], ["W", "1a", 0.6352, 0.6164, 0.1075], ["W", "1a", 0.8409, 0.9211, 0.3731], ["O", "1a", 0.2469, 0.7507, 0.2658], ["O", "1a", 0.2693, 0.1867, 0.7797], ["O", "1a", 0.4949, 0.0039, 0.036], ["O", "1a", 0.773, 0.7159, 0.2675], ["N", "1a", 0.0091, 0.5044, 0.5214], ["N", "1a", 0.2609, 0.7146, 0.7431], ["N", "1a", 0.4762, 0.5272, 0.0013], ["N", "1a", 0.5114, 1.0057, 0.5053], ["N", "1a", 0.7396, 0.2472, 0.2466], ["N", "1a", 0.7596, 0.2258, 0.7665], ["N", "1a", 0.9836, 0.507, 1.0007], ["N", "1a", 0.9972, 0.029, 0.4967]], "relaxed_in": "r²SCAN", "starting_structure": "a calculated one from the Open Quantum Materials Database"}, "values": {"r²SCAN_gap_without_the_coupling_eV": 0.87, "r²SCAN_gap_with_the_coupling_eV": 0.85, "valence_top_at": "Γ", "conduction_bottom_at": "near k = (0.02, 0.08, −0.04)", "valence_spin_splitting_meV": 0, "valence_spin_splitting_coefficient_α_eV_Å": "under 0.05", "conduction_spin_splitting_meV": 19, "conduction_spin_splitting_coefficient_α_eV_Å": 0.31}, "ground_state": {"method": "r²SCAN", "program": "dft", "energy_above_hull_meV_per_atom": 0, "magnetic_order": "none"}, "notes_on_the_results": {"notes": ["Without the coupling, neither edge is a threefold level that lies clear of the other bands, so no split-off energy is given.", "Spins at the valence edge: the band's two branches lie within 1 meV of each other. Near Γ they have no splitting that is linear in k, or one with a coefficient under 0.05 eV Å. The fit gives about 0.025, which is too small to be resolved here.", "Spins at the conduction edge: the band's two branches lie 19 meV apart. The edge lies 0.108 Å⁻¹ from Γ, where time reversal makes them meet, and 4.4 meV lower than the band there. Near Γ they part by 2αk, with a linear coefficient α of 0.31 eV Å roughly along [1 0 0], 0.08 roughly along [2 −3 −2], and next to nothing at right angles to both. The edge's offset is partly in a direction with less splitting, and parts the levels only as 0.031 Å⁻¹ would at the largest α. The spins keep mostly to one axis, roughly along [0 2 −1]. Their component along it makes up 94% of their squared length, with each direction of k weighted by its splitting squared. Rashba's pattern makes up 41% of the spins' squared length, with the same weights.", "The remaining notes are on the crystal's structure and ground state.", "At its size, the gap in r²SCAN is typically 20 to 40% too narrow, by our tests, and can be under half the real one."]}, "run_times": {"this_property": ["r²SCAN+SOC single point with band energies (20 atoms, 75 k-points, with a search for the band edges over many further k-points): 2.0 min on 16 vCPUs (AMD EPYC)."]}}